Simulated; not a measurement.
{"formula": "BaHf4N6", "space_group": "Cmcm", "property": "orbital make-up of the electronic states", "method": {"name": "r²SCAN, with Löwdin's projections of the states", "program": "our DFT code", "known_error": "In our tests on 61 crystals, our DFT code and VASP agreed within 0.05 eV on a centre and 1 point on a share nine times in ten, but another choice of orbitals often changes a share by 10 to 60% of itself, and typically moves a centre by 0.1 eV, or by 0.3 for an early metal's d and 0.7 for a metal's p."}, "notes": ["Our DFT code projects the states on free atoms' orbitals, made orthogonal by Löwdin's method, and our own script averages over energy, so counts and shares are approximate.", "A shell's centre is the mean energy of the middle 80% of its filled states, over all its element's atoms, and its marks are the means around their 10% and 90% points. Its count includes its share of the bonds, so a formally empty shell has one too.", "What a shell has below the lowest energy that is counted, as in the 2s bands of N, O and F, is left out, so its count can be short.", "Energies are from the valence-band top, and states are counted down to −12 eV, or −17 for Ba 5p. A shell may have gaps between its marks, so its centre is a mean and needn't be a level. Weight in a distant band can pull a mark far out, and the centre too.", "The shares of the highest filled and the lowest empty state are means over any states that are degenerate with them. Those within 0.3 eV can differ, since a flatter band nearby can outweigh that state.", "The rest of the states lies in shells that aren't named, such as most elements' outer s, or in no orbital, as between the atoms. Most metals' empty p shells aren't projected on, so their neighbours' counts and shares take in part of that weight.", "The empty d shell of Ba is projected on for the shares, and not for the counts.", "The d shell of Ba is wide enough to take in part of the neighbours' states, so its weight in the filled states can be too high.", "These states are calculated without spin–orbit coupling, which would split Ba 5p and Hf 5d."], "values": {"filled_shells": {"Ba 5p": {"electrons_per_atom": 5.9, "centre_eV": -11.45, "lower_mark_eV": -13.7, "upper_mark_eV": -8.9}, "Hf 5d": {"electrons_per_atom": 2.1, "centre_eV": -3.29, "lower_mark_eV": -5.5, "upper_mark_eV": -1.5}, "N 2p": {"electrons_per_atom": 4.3, "centre_eV": -2.65, "lower_mark_eV": -4.6, "upper_mark_eV": -0.8}}, "shares_within_0.3_eV_of_the_valence_band_top_percent": {"N 2p": 79, "Hf 5d": 13, "Ba 5d": 3, "the rest": 4}, "shares_within_0.3_eV_of_the_conduction_band_bottom_percent": {"Hf 5d": 59, "N 2p": 31, "Ba 5d": 6, "the rest": 4}, "shares_of_the_highest_filled_state_percent": {"N 2p": 81, "Hf 5d": 14, "Ba 5d": 2, "the rest": 3}, "shares_of_the_lowest_empty_state_percent": {"Hf 5d": 52, "N 2p": 33, "Ba 5d": 11, "the rest": 4}}, "structure": {"cell": {"a": 3.228, "b": 10.766, "c": 17.15}, "sites": [["Ba", "4c", 0, 0.1504, 0.25], ["Hf", "8f", 0, 0.1019, 0.6364], ["Hf", "8f", 0, 0.369, 0.5451], ["N", "4a", 0, 0, 0], ["N", "4c", 0, 0.8457, 0.25], ["N", "8f", 0, 0.2634, 0.0783], ["N", "8f", 0, 0.4766, 0.6432]], "relaxed_in": "r²SCAN", "starting_structure": "a calculated one from the Alexandria database"}, "ground_state": {"method": "r²SCAN", "program": "our DFT code", "energy_above_hull_meV_per_atom": 16, "magnetic_order": "none"}, "notes_on_the_results": {"notes": ["The highest energy at which Ba 5p holds most of the states is −10.15 eV, and the next band begins 4.15 eV above that.", "The remaining notes are on the crystal's structure and ground state.", "At its size, the gap in r²SCAN is typically 20 to 40% too narrow, by our tests, and can be under half the real one."]}, "run_times": {"this_property": ["Our DFT code, r²SCAN single point with density of states, 2 runs (22 atoms, 300 k-points, 1,296-point k-mesh for the density of states): 1.7 to 1.9 min each on 16 vCPUs (AMD EPYC).", "Of these, the runs added for the analysis of the shells (methods run: r²SCAN) used 30 vCPU-minutes.", "Of these, the runs added for the analysis of the band edges (methods run: r²SCAN) used 28 vCPU-minutes.", "A calculation may also rest on runs that weren't added for it."]}}